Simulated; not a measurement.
{"formula": "LaZrGa", "space_group": "P4/nmm", "property": "orbital make-up of the electronic states", "method": {"name": "r²SCAN, with Löwdin's projections of the states", "program": "our DFT code", "known_error": "In our tests on 61 crystals, our DFT code and VASP agreed within 0.05 eV on a centre and 1 point on a share nine times in ten, but another choice of orbitals often changes a share by 10 to 60% of itself, and typically moves a centre by 0.1 eV, or by 0.3 for an early metal's d and 0.7 for a metal's p."}, "notes": ["Our DFT code projects the states on free atoms' orbitals, made orthogonal by Löwdin's method, and our own script averages over energy, so counts and shares are approximate.", "A shell's centre is the mean energy of the middle 80% of its filled states, over all its element's atoms, and its marks are the means around their 10% and 90% points. Its count includes its share of the bonds, so a formally empty shell has one too.", "Energies are from the Fermi level, and states are counted down to −12 eV, or −17 for La 5d, Zr 4d, Ga 4s and Ga 4p. A shell may have gaps between its marks, so its centre is a mean and needn't be a level. Weight in a distant band can pull a mark far out, and the centre too.", "Densities of states are of both spins, and are converged to about 5%, except beside narrow peaks and in dips. Those at the Fermi level are averaged over about 0.1 eV, so beside a steep edge they take in its tail.", "The rest of the states lies in shells that aren't named, such as most elements' outer s, or in no orbital, as between the atoms. Most metals' empty p shells aren't projected on, so their neighbours' counts and shares take in part of that weight.", "The d shell of La is wide enough to take in part of the neighbours' states, so its weight in the filled states and at the Fermi level can be too high.", "The f shell of La is empty in the free atom, so its count is mixed in from other states, and its weight in the filled states and at the Fermi level depends much on the projection.", "The remaining notes are on the crystal's structure and ground state.", "r²SCAN can give a metal moments that are too large, or that the real one lacks, and can choose the wrong order."], "values": {"filled_shells": {"La 5d": {"electrons_per_atom": 2.2, "centre_eV": -1.26, "lower_mark_eV": -4.6, "upper_mark_eV": -0.2}, "La 4f": {"electrons_per_atom": 0.1, "centre_eV": -0.88, "lower_mark_eV": -3.1, "upper_mark_eV": -0.1}, "Zr 4d": {"electrons_per_atom": 3.0, "centre_eV": -1.27, "lower_mark_eV": -4.0, "upper_mark_eV": -0.2}, "Ga 4s": {"electrons_per_atom": 1.2, "centre_eV": -6.1, "lower_mark_eV": -6.6, "upper_mark_eV": -4.6}, "Ga 4p": {"electrons_per_atom": 2.4, "centre_eV": -1.48, "lower_mark_eV": -2.8, "upper_mark_eV": -0.4}}, "states_at_the_fermi_level_per_eV_per_atom": 0.95, "mean_states_per_eV_per_atom_in_ranges_from_the_fermi_level": {"−1.5 to 0 eV": 1.16, "−0.3 to 0 eV": 1.06, "0 to 0.3 eV": 1.09, "0 to 1.5 eV": 0.91}, "shares_at_the_fermi_level_percent": {"Zr 4d": 44, "La 5d": 29, "Ga 4p": 16, "La 4f": 3, "Ga 4s": 1, "the rest": 7}, "states_at_the_fermi_level_per_eV_per_atom_of_its_element": {"La 5d": 0.84, "La 4f": 0.089, "Zr 4d": 1.25, "Ga 4s": 0.033, "Ga 4p": 0.46}}, "structure": {"origin_choice": 2, "cell": {"a": 4.431, "c": 8.048}, "sites": [["La", "2c", 0.25, 0.25, 0.3514], ["Zr", "2a", 0.75, 0.25, 0], ["Ga", "2c", 0.25, 0.25, 0.7687]], "relaxed_in": "r²SCAN", "starting_structure": "a calculated one from the Alexandria database"}, "ground_state": {"method": "r²SCAN", "program": "our DFT code", "energy_above_hull_meV_per_atom": 66, "magnetic_order": "antiferromagnetic"}, "notes_on_the_results": {"notes": ["Within 1.5 eV of the Fermi level the density of states, per eV and atom and averaged over about 0.1 eV, is highest (1.52) at −0.35 eV. It stays above half of that from −1.53 to +1.13 eV, which reaches beyond those 1.5 eV. Within 1.5 eV of the Fermi level it is lowest (0.72) at +1.40 eV."]}, "run_times": {"this_property": ["Our DFT code, r²SCAN single point with density of states (12 atoms, 192 k-points, 900-point k-mesh for the density of states, spin-polarised): 39 s on 16 vCPUs (AMD EPYC)."]}}